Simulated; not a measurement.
{"formula": "BaMnO(BO3)", "space_group": "Pnma", "property": "magnetic ground state among collinear orders", "method": {"name": "r²SCAN+U (U = 1.7 eV on Mn)", "program": "dft", "known_error": "On oxides and halides with a U in our tests, it told rightly whether a magnet has a net moment or is an antiferromagnet in 158 of 184, missed measured ordered moments by 0.3 μB on average, and gave an order to 10 of 11 that really have none. Its competing phases and elements may have used one too. Put on one zero, their energies agreed within 0.13 meV per atom in nine of ten, but about one magnetic run in fifty ended in another state."}, "notes": ["The moments are spins alone, and a site's is that within a sphere whose radius is about 0.4 of its atom's shortest bond.", "A label such as O1 counts that element's sites, in the structure's order.", "In our tests on oxides, the gap in r²SCAN with a U missed measured ones by 0.5 eV on average, and was about as often too wide as too narrow."], "caution": "Some of these results are doubtful; see the notes after them.", "values": {"magnetic_order": "ferromagnetic", "kind_of_order_is_decided_in_this_method": false, "net_moment_μB_per_formula_unit": 4.0, "magnetisation_T": 0.52, "site_moments_μB": {"Mn": 3.29, "O1": 0.05}, "list_of_orders": [{"order": "parallel spins", "energy_meV_per_magnetic_atom": 0}, {"order": "spins opposed in none of the Mn–Mn pairs at 3.07 Å, half at 5.55 Å and all at 6.45 Å", "energy_meV_per_magnetic_atom": 0.1}, {"order": "spins opposed in none of the Mn–Mn pairs at 3.07 Å, half at 5.55 Å and none at 6.45 Å", "energy_meV_per_magnetic_atom": 0.1}, {"order": "spins opposed in none of the Mn–Mn pairs at 3.07 Å, all at 5.55 Å and none at 6.45 Å", "energy_meV_per_magnetic_atom": 0.2}, {"order": "spins opposed in all of the Mn–Mn pairs at 3.07 Å, all at 5.55 Å and none at 6.45 Å", "energy_meV_per_magnetic_atom": 27}]}, "structure": {"cell": {"a": 6.45, "b": 6.137, "c": 9.028}, "sites": [["Ba", "4c", 0.0111, 0.25, 0.3693], ["Mn", "4a", 0, 0, 0], ["B", "4c", 0.2876, 0.25, 0.7414], ["O", "4c", 0.2477, 0.25, 0.8909], ["O", "4c", 0.406, 0.25, 0.4035], ["O", "8d", 0.1924, 0.5532, 0.1666]], "relaxed_in": "r²SCAN+U (U = 1.7 eV on Mn)", "starting_structure": "a guess, made by putting other elements into another crystal's structure, and relaxing or resizing it with learned potentials"}, "ground_state": {"method": "r²SCAN+U", "program": "dft", "energy_above_hull_meV_per_atom": 0}, "notes_on_the_results": {"notes": ["By their coarse meshes of k-points, the list's energies can be several meV off.", "The magnetic order is undecided, since the lowest states are too close to rank with confidence. One of them has opposed spins and no net moment, and the values are for another.", "This is the lowest state found from 14 collinear starts. The list's distances and energies, per Mn, are from rougher runs with fewer k-points, on the structure relaxed from parallel spins. With the full k-points, and relaxed only where that promised a gain, the best other state of short period lies 0.2 meV per Mn higher. An order that turns over less often, as with two layers up and two down, lies closer to parallel spins, at +0.1 meV per Mn with the full k-points, but isn't counted as the best other state. The gap depends on the order: in r²SCAN+U and on the same k-points, another state, with opposed spins and no net moment, has a gap that is 0.19 eV wider. In the rougher runs, an opposed order at +0.2 meV per Mn has a gap in r²SCAN+U that is 0.35 eV wider than parallel spins'. The list leaves out further states, from +12.2 up.", "The electrons with a U may settle in several states, and this is the lowest that a search found in this cell."]}}